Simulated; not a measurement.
{"formula": "CrTa2Se6", "space_group": "C2/m", "property": "Bader charges", "method": {"name": "r²SCAN+rVV10, with Bader's analysis of the density", "program": "our DFT code", "known_error": "In our tests on over 100 crystals, our DFT code's and VASP's mean charges of an element differed by 0.01 e in the median, and by about 0.3 e at most, in perchlorates, where our DFT code's match a calculation with all the electrons."}, "notes": ["Sites are numbered by element in the order of the structure's list, and are given only where an element's atoms differ by 0.05 e or more.", "A Bader charge is not an oxidation state: in a salt it's usually smaller, and in an alloy it also counts how the atoms share the space.", "Our own script averages the atoms' charges, and gives any maximum of the density on a bond between two like atoms of a non-metal or metalloid to those atoms.", "Electrons between the atoms, as in an electride, count as an atom's unless the density has a maximum there.", "The values leave out spin–orbit coupling.", "The remaining notes are on the crystal's structure and ground state.", "Without a U, r²SCAN+rVV10 can turn an insulating sulfide or selenide with moments into a metal, as r²SCAN did GaV₄S₈ in our tests, though most such metals had no gap in HSE06 either.", "r²SCAN+rVV10 can give a metal moments that are too large, or that the real one lacks, and can choose the wrong order."], "caution": "The crystal's structure or ground state is in some doubt; see the notes after the results.", "structure": {"cell": {"a": 16.171, "b": 3.521, "c": 7.575, "beta": 108.74}, "sites": [["Cr", "2a", 0, 0, 0], ["Ta", "4i", 0.341, 0, 0.6736], ["Se", "4i", 0.1646, 0, 0.082], ["Se", "4i", 0.1677, 0, 0.5831], ["Se", "4i", 0.4962, 0, 0.2376]], "relaxed_in": "r²SCAN+rVV10", "starting_structure": "a calculated one from the Alexandria database"}, "values": {"mean_charges_e": {"Cr": 1.21, "Ta": 1.83, "Se": -0.81}, "charges_of_unlike_sites_e": {"Se1": -0.8, "Se2": -0.86, "Se3": -0.78}, "mean_basin_volumes_Å3": {"Cr": 10.3, "Ta": 13.3, "Se": 27.9}}, "ground_state": {"method": "r²SCAN+rVV10", "program": "our DFT code", "energy_above_hull_meV_per_atom": 10, "magnetic_order": "ferromagnetic", "kind_of_order_is_decided_in_this_method": false}, "notes_on_the_results": {"notes": ["The remaining notes are on the crystal's structure and ground state.", "The magnetic order is undecided, since the lowest states are too close to rank with confidence."]}, "run_times": {"this_property": ["Our DFT code, r²SCAN+rVV10 single point with Bader charges (9 atoms, 640 k-points, spin-polarised): 73 s on 16 vCPUs (AMD EPYC)."]}}